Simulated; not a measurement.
{"formula": "CsZnCrTe3", "space_group": "P2_1/m", "property": "magnetic ground state among collinear orders", "method": {"name": "r²SCAN+rVV10", "program": "dft", "known_error": "On insulators without a U in our tests, it told rightly whether a magnet has a net moment or is an antiferromagnet in 124 of 135, missed measured ordered moments by 0.4 μB on average, and gave an order to 9 of 22 that really have none. Its competing phases and elements may have used any of our builds. Put on one zero, their energies agreed within 0.13 meV per atom in nine of ten, but about one magnetic run in fifty ended in another state."}, "notes": ["The moments are spins alone, and a site's is that within a sphere whose radius is about 0.4 of its atom's shortest bond.", "A label such as Te1 counts that element's sites, in the structure's order.", "The values with spin–orbit coupling rest on a further run, with no atom moved and the spins started along c. All the others leave it out.", "Without a U, the gap in r²SCAN+rVV10 of a compound with moments on an open d shell can be several times too narrow.", "With spin–orbit coupling a gap in r²SCAN+rVV10 is usually too narrow, so it needn't be nearer the real one than the gap without."], "caution": "Some of these results are doubtful; see the notes after them.", "values": {"magnetic_order": "ferromagnetic", "kind_of_order_is_decided_in_this_method": false, "net_moment_μB_per_formula_unit": 3.0, "magnetisation_T": 0.18, "site_moments_μB": {"Cr": 3.22, "Te1": -0.07, "Te2": -0.19}, "with_spin_orbit": {"sizes_of_spin_moments_μB": {"Cr": 3.23, "Te": {"from": 0.02, "to": 0.19}}, "net_spin_moment_μB_per_formula_unit": 3.01}, "without_it_on_the_same_k_points": {"sizes_of_spin_moments_μB": {"Cr": 3.22, "Te": {"from": 0.02, "to": 0.19}}, "net_spin_moment_μB_per_formula_unit": 3.0}, "list_of_orders": [{"order": "spins opposed in none of the Cr–Cr pairs at 4.01 Å, none at 8.03 Å and all at 8.28 Å", "energy_meV_per_magnetic_atom": -0.1}, {"order": "parallel spins", "energy_meV_per_magnetic_atom": 0}, {"order": "spins opposed in none of the Cr–Cr pairs at 4.01 Å, all at 8.03 Å and all at 8.28 Å", "energy_meV_per_magnetic_atom": 1.6}, {"order": "spins opposed in none of the Cr–Cr pairs at 4.01 Å, all at 8.03 Å and none at 8.28 Å", "energy_meV_per_magnetic_atom": 1.7}, {"order": "spins opposed in all of the Cr–Cr pairs at 4.01 Å, all at 8.03 Å and none at 8.28 Å", "energy_meV_per_magnetic_atom": 61}]}, "structure": {"cell": {"a": 9.599, "b": 4.176, "c": 10.629, "beta": 113.46}, "sites": [["Cs", "2e", 0.2263, 0.25, 0.2543], ["Zn", "2e", 0.0764, 0.25, 0.6056], ["Cr", "2e", 0.6694, 0.25, 0.1401], ["Te", "2e", 0.1348, 0.25, 0.8647], ["Te", "2e", 0.5208, 0.25, 0.8631], ["Te", "2e", 0.7742, 0.25, 0.4384]], "relaxed_in": "r²SCAN+rVV10", "starting_structure": "a calculated one from the Alexandria database"}, "ground_state": {"method": "r²SCAN+rVV10", "program": "dft", "energy_above_hull_meV_per_atom": 29}, "notes_on_the_results": {"notes": ["By their coarse meshes of k-points, the list's energies can be several meV off.", "The magnetic order is undecided, since the lowest states are too close to rank with confidence. One of them has opposed spins and no net moment, and the values are for another.", "This is the lowest state found from ten collinear starts. The list's distances and energies, per Cr, are from rougher runs with fewer k-points, on the structure relaxed from parallel spins. With the full k-points, and relaxed only where that promised a gain, the best other state lies 0.2 meV per Cr higher. The gap depends on the order: in r²SCAN+rVV10 and on the same k-points, another state, with opposed spins and no net moment, has a gap that is 0.10 eV wider. In the rougher runs, an opposed order at +1.7 meV per Cr has a gap in r²SCAN+rVV10 that is 0.33 eV wider than parallel spins'. The list leaves out further states, from +31 up."]}}